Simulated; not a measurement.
{"formula": "Zr2SnC", "space_group": "P6_3/mmc", "property": "relaxed structure and ground state", "method": {"name": "rVV10", "program": "VASP 6.6.1", "in_general": "The crystal is relaxed with density functional theory in VASP, a plane-wave PAW code, using rVV10, a nonlocal van der Waals functional, with spin. DFT starts from a learned potential's guess (PET-MAD or PET-OMat) where that lies near the starting structure, and from the starting structure too where the guess goes far. A few collinear magnetic orders are tried wherever a moment survives, and the relaxation keeps the starting symmetry unless such an order lowers it. All this is at 0 K, for perfectly ordered crystals, without zero-point energy, spin–orbit coupling or a Hubbard U. VASP gives the energies, forces and stresses, and our own optimiser moves the atoms and the cell, with the stress corrected for the finite cutoff."}, "structure": {"cell": {"a": 3.405, "c": 14.736}, "sites": [["Zr", "4f", "1/3", "2/3", 0.5852], ["Sn", "2c", "1/3", "2/3", 0.25], ["C", "2a", 0, 0, 0]], "relaxed_in": "rVV10", "starting_structure": "a calculated one from the Materials Project", "before_relaxation": {"space_group": "P6_3/mmc", "cell": {"a": 3.377, "c": 14.655}, "sites": [["Zr", "4f", "1/3", "2/3", 0.5849], ["Sn", "2c", "1/3", "2/3", 0.25], ["C", "2a", 0, 0, 0]]}}, "values": {"volume_Å3_per_atom": 18.49, "density_g_per_cm3": 7.03, "formation_energy_eV_per_atom": -0.739, "band_gap_eV": 0.0, "magnetic_order": "none"}, "notes_on_the_results": {"notes": ["Relaxed Zr₂SnC: space group P6_3/mmc, 8 atoms in the primitive cell, 18.49 Å³ per atom, 7.03 g/cm³", "Neighbours: Zr has 3 C at 2.33 Å, 3 Sn at 3.12 Å and 9 Zr (3 at 3.19 and 6 at 3.40 Å). Sn has 6 Zr at 3.12 Å and 6 Sn at 3.40 Å [anticuboctahedron]. C has 6 Zr at 2.33 Å [CZr₆ octahedron, angles 86 to 94°].", "Formation energy: −0.739 eV per atom, from hcp Zr (space group P6_3/mmc), grey Sn (space group Fd-3m) and graphite (space group P6_3/mmc).", "Magnetism: no moments. No lower state came from starting with parallel spins.", "Band gap (rVV10): none, so it is a metal. The density of states at the Fermi level, averaged over about 0.1 eV, is 0.42 per eV per atom."]}, "run_times": {"this_calculation": ["VASP, rVV10 single point, 4 runs (8 atoms): from 43 s (300 k-points, light settings) to 2.3 min (54 k-points, spin-polarised, light settings) on 16 vCPUs (AMD EPYC), summing to 5.4 min.", "The learned potential PET-OMat, finite-difference Hessian to precondition DFT's relaxation, 2 runs (8 atoms): 10 s each on 4 vCPUs (AMD EPYC).", "VASP, rVV10 relaxation, 2 runs (8 atoms, 4 steps): 4.0 min (432 k-points) and 4.1 min (162 k-points) on 16 vCPUs (AMD EPYC).", "VASP, rVV10 single point with band energies (8 atoms, 432 k-points, bands at 96 k-points): 92 s on 16 vCPUs (AMD EPYC).", "Together these used 4.0 vCPU-hours."]}}